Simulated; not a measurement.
{"defect": "N in place of O", "place": "3.9 Å into the amorphous InGaZnO₄ from interface 2, amorphous InGaZnO₄ over amorphous Al₂O₃", "stack": "amorphous Al₂O₃ on amorphous InGaZnO₄", "series": ["N on the O site in a stack of amorphous Al₂O₃ on amorphous InGaZnO₄, by its depth at interface 2, amorphous InGaZnO₄ over amorphous Al₂O₃"], "model": "The clean cell has 270 atoms and is 11.0 × 11.0 Å in the plane. It repeats 14 Å of amorphous InGaZnO₄ and 11 Å of amorphous Al₂O₃, with no vacuum. The periodic stack has 14 Å of amorphous InGaZnO₄ and 11 Å of amorphous Al₂O₃, with two abrupt interfaces and no hydrogen. Both glasses were melted and quenched together, with walls to keep their cations from mixing, on the learned potential NEP89, and then annealed on the learned potential PET-MAD, while a restraint kept the layers from polarising along the normal. This one was chosen from 8 that r²SCAN relaxed, by their energies, gaps, built-in fields and odd coordinations. r²SCAN aged it by keeping whichever of 630 local disturbances lowered it, and relaxed its atoms and its period at a fixed area. The disorder of so small a cell leaves a built-in field of about 0.4 V/nm in the amorphous InGaZnO₄, in r²SCAN. It is one model of many possible local structures.", "method": "Plane-wave PAW DFT in our DFT code, with waves that fade out about a cutoff of 510 eV and end at 561, the one k-point (¼, ¼, ¼) and 0.01 eV of Gaussian smearing. The meta-GGA r²SCAN and the screened hybrid HSE06 each relaxed all the atoms, at a fixed lattice. The learned potential PET-MAD, which knows no charge, relaxed 52 starts near this site and proposed 11 forms. Rough neutral single points, and then the relaxed states' orbitals, suggested which charges could be stable with the Fermi level between about -0.2 and 2.9 eV on HSE06's scale below. No charge past ±4 was tried, nor past ±2 in a cell that differs from the clean one only by an O atom or an added H. This case is an exception, as its search went on to +5. r²SCAN relaxed the likeliest forms, and some that were built by rule, with the charge +5, +4, +3, +2, +1, 0 or −1. In each charge that it held, it also relaxed any new form among the lowest two that another learned potential found from those forms and 32 or more distortions. That search had two rounds, whose starts and forms are counted together, repeats included. The second had more and other distortions, and handed up to twice as many forms to r²SCAN. In the end, in the model of the images, one Gaussian and its dipole were replaced, unless that gave a lower energy, by three Gaussian charges of either sign, at the defect's centre and 4 Å above and below it, which add up to its own and are fitted to the far atoms' potential. The forms were then ranked again. HSE06 relaxed the lowest of them and further starts, with the charge +5, +4, +3, +2, +1, 0 or −1. Each charge's lowest state was then solved again, in every functional, with a free spin and a search for lower electronic states. A charge counts only if it stays at the defect. Its periodic images are removed by this study's own solution of Komsa and Pasquarello's model, with a Gaussian charge and a fitted dipole between layers of calculated permittivity, lined up at the far atoms. As a check, HSE06 relaxed each state again in a cell of twice the area, without that search. A layer's band edges are calculated apart, in the same functional on a k-mesh, and lined up by the potential at its inner atoms. They are the bulk material's, and lack a thin layer's confinement, though a monolayer's are those of the lone sheet. A crystal's have r²SCAN's shift from spin–orbit coupling, which nothing else has, and a glass's lie in the tails of its bands. No energy has vibrations or temperature.", "known_errors": "Against 10 measured levels of dangling bonds at Si and SiC under SiO₂, HSE06 was 0.58 eV off on average (28% of the gap). That failed our check, as it did no better between like cases than predicting no change. On Si its +1/0 levels were on average 0.31 eV too low (28%), and its 0/−1 levels 0.13 eV too high (12%). On SiC those of a C adatom over a second-layer C, which may not be the measured centre, were 2.01 eV too high (62%). Against 46 measured levels of main-group defects in bulk crystals, placed in the middle of such stacks' channels, HSE06 gave a value for 43, and was 0.13 eV off on average (7% of the gap). That missed our marks, but beat predicting no change between like cases. Against 24 measured levels of transition metals placed likewise, HSE06 was 0.18 eV off on average (13% of the gap). That passed our check. Against 9 measured levels in insulators, which are less surely assigned, HSE06 gave a value for 7, and was 0.54 eV off on average (8% of the insulator's calculated gap), mostly too low. That missed our marks, but beat predicting no change between like cases. Against 36 measured valence offsets at insulators, HSE06 was 0.73 eV off on average (36% of their size), mostly too low. That missed our marks, but beat predicting no change between like cases. HSE06's isotropic hyperfine couplings were a median of 22% from 9 measured ones. That missed our marks, but beat predicting no change between like cases. This stack's HSE06 barrier for holes from amorphous InGaZnO₄ into amorphous Al₂O₃, as a mean over its interfaces, is 1.21 eV (127%) under one laboratory's measurement, and has the opposite sign, so which side's band edge is the higher is probably wrong here. A 4×4 k-mesh moved r²SCAN's formation energies of seven defects by up to 0.03 eV (about 1%) in a stack on Si that is 12 Å wide, and a Si vacancy's by 0.18 eV (about 5%) in one of 11 Å. The search for forms had one round unless the method says two, and it can miss a lower one, above all in a glass. After one round, a harder search put some charge over 0.1 eV lower in r²SCAN in 18 of 70 random defects, by 0.55 eV on average (19% of those formation energies) and up to 1.3. After two, a third round did so in 8 of 50 others, by 0.47 eV on average (23% of those formation energies) and up to 1.0. A state with fewer than two unpaired electrons had our DFT code's light search for lower electronic states, and its standard one lowered none of 180 such states. In 139 defects, VASP's r²SCAN levels on the same structures differed by 0.02 eV on average (0.8% of the first layer's HSE06 gap).", "notes": ["In HSE06 these atoms have left their sites in the clean stack, by up to 3.1 Å: in charge +5, +4 and +3, N271, Zn58 and O243; in charge +2, Zn58, O65, O131 and O243; in charge +1, Zn58 and O243. The energies and levels of such a charge include that rearrangement.", "In charge +4 the atoms ended in different forms in HSE06 and r²SCAN, so part of their difference is one of structure.", "In HSE06's charge +5 and +4 the stack has rebonded well beyond the defect, and an atom over 5 Å away has moved by over 1 Å. Its energy and levels include that rearrangement.", "In HSE06's charge +5, +4, +3, +2 and +1 the atoms that have moved or rebonded reach nearly or right across the cell, so that form may need its own periodic images. ", "In HSE06 the far atoms' potential fits the model of charge +5, +4 and +3 poorly, so its correction is less sure.", "A level within about 1 eV of an edge of amorphous InGaZnO₄ may be that of a carrier which the glass traps by itself, beside the defect.", "In HSE06 the valence band of amorphous Al₂O₃ reaches into the gap of amorphous InGaZnO₄, to 0.09 eV, so a level or a Fermi level under that lies in that band."], "conventions": "Edges, levels and orbitals count from each functional's own valence edge of amorphous InGaZnO₄, where that layer comes nearest to the defect. A formation energy has the Fermi level there, and exchanges atoms with N₂ molecules and O₂ molecules. Atoms keep their numbers in the clean stack. The near atoms' places count from the defect's centre, with z across the layers. Each is at its periodic image nearest that, so a bond may cross the cell's edge. An IAO charge is an atom's charge in our DFT code's intrinsic atomic orbitals. A distortion includes any shift of whole layers against each other, which so small a cell can exaggerate.", "the_site_in_the_clean_stack_in_HSE06": {"atoms": [{"atom": "O238", "bonds_angstrom": ["Ga 1.870", "Ga 1.922", "Ga 1.980", "Zn 2.051"], "bond_angles_degrees": [88.9, 100.4, 101.6, 109.2, 121.0, 130.7], "iao_charge": -0.86}]}, "band_edges_eV": {"HSE06": {"amorphous InGaZnO₄": {"valence": 0.0, "conduction": 2.62}, "amorphous Al₂O₃": {"valence": 0.09, "conduction": 5.53}}, "HISS": {"amorphous InGaZnO₄": {"valence": 0.0, "conduction": 3.55}, "amorphous Al₂O₃": {"valence": 0.02, "conduction": 6.53}}, "TASK": {"amorphous InGaZnO₄": {"valence": 0.0, "conduction": 2.47}, "amorphous Al₂O₃": {"valence": -0.02, "conduction": 6.1}}, "r²SCAN": {"amorphous InGaZnO₄": {"valence": 0.0, "conduction": 1.51}, "amorphous Al₂O₃": {"valence": 0.06, "conduction": 4.43}}}, "lowest held charges as the Fermi level rises through the gap of amorphous InGaZnO₄": {"HSE06": ["+5", "+4", "+2", "−1"], "HISS": ["+5", "+4", "+2", "−1"], "TASK": ["+5", "+3", "+2", "+1", "−1"], "r²SCAN": ["+5", "+2", "−1"]}, "charge_transition_levels": [{"charges": "+5/+4", "eV": {"HSE06": 1.53, "HISS": 1.92, "TASK": 0.99, "r²SCAN": 0.62}, "against amorphous InGaZnO₄": {"in the gap": ["HSE06", "HISS", "TASK", "r²SCAN"]}, "in_HSE06": {"both_charges_can_be_the_lowest": true, "mass_weighted_distortion_angstrom_root_u": 22.7, "note": "The two charges differ in their bonds, so the distortion and any relaxation energy include that rebonding, which may have a barrier.", "from the edges of amorphous InGaZnO₄, eV": {"over_valence": 1.53, "under_conduction": 1.09}, "from the edges of amorphous Al₂O₃, eV": {"over_valence": 1.44, "under_conduction": 4.0}, "at the fixed atoms of charge +4": {"vertical_level_eV": 0.05, "relaxation_energy_eV": 1.48}}}, {"charges": "+5/+2", "eV": {"HSE06": 1.58, "HISS": 2.07, "TASK": 0.66, "r²SCAN": 0.61}, "against amorphous InGaZnO₄": {"in the gap": ["HSE06", "HISS", "TASK", "r²SCAN"]}}, {"charges": "+4/+3", "eV": {"HSE06": 1.98, "HISS": 2.65, "TASK": 0.2, "r²SCAN": 0.84}, "against amorphous InGaZnO₄": {"in the gap": ["HSE06", "HISS", "TASK", "r²SCAN"]}, "in_HSE06": {"both_charges_can_be_the_lowest": false, "mass_weighted_distortion_angstrom_root_u": 20.2, "note": "The two charges differ in their bonds, so the distortion and any relaxation energy include that rebonding, which may have a barrier.", "from the edges of amorphous InGaZnO₄, eV": {"over_valence": 1.98, "under_conduction": 0.65}, "from the edges of amorphous Al₂O₃, eV": {"over_valence": 1.89, "under_conduction": 3.55}}}, {"charges": "+4/+2", "eV": {"HSE06": 1.6, "HISS": 2.14, "TASK": 0.5, "r²SCAN": 0.6}, "against amorphous InGaZnO₄": {"in the gap": ["HSE06", "HISS", "TASK", "r²SCAN"]}, "in_HSE06": {"both_charges_can_be_the_lowest": true, "mass_weighted_distortion_angstrom_root_u": 41.4, "note": "The two charges differ in their bonds, so the distortion and any relaxation energy include that rebonding, which may have a barrier.", "from the edges of amorphous InGaZnO₄, eV": {"over_valence": 1.6, "under_conduction": 1.02}, "from the edges of amorphous Al₂O₃, eV": {"over_valence": 1.51, "under_conduction": 3.93}}}, {"charges": "+3/+2", "eV": {"HSE06": 1.23, "HISS": 1.63, "TASK": 0.8, "r²SCAN": 0.36}, "against amorphous InGaZnO₄": {"in the gap": ["HSE06", "HISS", "TASK", "r²SCAN"]}, "in_HSE06": {"both_charges_can_be_the_lowest": false, "mass_weighted_distortion_angstrom_root_u": 31.3, "note": "The two charges differ in their bonds, so the distortion and any relaxation energy include that rebonding, which may have a barrier.", "from the edges of amorphous InGaZnO₄, eV": {"over_valence": 1.23, "under_conduction": 1.4}, "from the edges of amorphous Al₂O₃, eV": {"over_valence": 1.14, "under_conduction": 4.3}, "at the fixed atoms of charge +2": {"vertical_level_eV": -0.33, "relaxation_energy_eV": 1.56}}}, {"charges": "+2/+1", "eV": {"HSE06": 2.03, "HISS": 2.68, "TASK": 0.91, "r²SCAN": 1.15}, "against amorphous InGaZnO₄": {"in the gap": ["HSE06", "HISS", "TASK", "r²SCAN"]}, "in_HSE06": {"both_charges_can_be_the_lowest": false, "mass_weighted_distortion_angstrom_root_u": 32.1, "note": "The two charges differ in their bonds, so the distortion and any relaxation energy include that rebonding, which may have a barrier.", "from the edges of amorphous InGaZnO₄, eV": {"over_valence": 2.03, "under_conduction": 0.6}, "from the edges of amorphous Al₂O₃, eV": {"over_valence": 1.94, "under_conduction": 3.5}, "at the fixed atoms of charge +1": {"vertical_level_eV": 0.04, "relaxation_energy_eV": 1.99}}}, {"charges": "+2/−1", "eV": {"HSE06": 1.89, "HISS": 2.38, "TASK": 0.99, "r²SCAN": 1.03}, "against amorphous InGaZnO₄": {"in the gap": ["HSE06", "HISS", "TASK", "r²SCAN"]}, "in_HSE06": {"both_charges_can_be_the_lowest": true, "mass_weighted_distortion_angstrom_root_u": 33.9, "note": "The two charges differ in their bonds, so the distortion and any relaxation energy include that rebonding, which may have a barrier.", "from the edges of amorphous InGaZnO₄, eV": {"over_valence": 1.89, "under_conduction": 0.73}, "from the edges of amorphous Al₂O₃, eV": {"over_valence": 1.8, "under_conduction": 3.64}}}, {"charges": "+1/0", "eV": {"HSE06": 2.48, "HISS": 2.85, "TASK": 1.55, "r²SCAN": 1.43}, "against amorphous InGaZnO₄": {"in the gap": ["HSE06", "HISS", "TASK", "r²SCAN"]}, "in_HSE06": {"both_charges_can_be_the_lowest": false, "mass_weighted_distortion_angstrom_root_u": 21.4, "note": "The two charges differ in their bonds, so the distortion and any relaxation energy include that rebonding, which may have a barrier.", "from the edges of amorphous InGaZnO₄, eV": {"over_valence": 2.48, "under_conduction": 0.15}, "from the edges of amorphous Al₂O₃, eV": {"over_valence": 2.39, "under_conduction": 3.05}}}, {"charges": "0/−1", "eV": {"HSE06": 1.18, "HISS": 1.6, "TASK": 0.53, "r²SCAN": 0.49}, "against amorphous InGaZnO₄": {"in the gap": ["HSE06", "HISS", "TASK", "r²SCAN"]}, "in_HSE06": {"both_charges_can_be_the_lowest": false, "mass_weighted_distortion_angstrom_root_u": 8.1, "note": "The two charges differ in their bonds, so the distortion and any relaxation energy include that rebonding, which may have a barrier.", "from the edges of amorphous InGaZnO₄, eV": {"over_valence": 1.18, "under_conduction": 1.45}, "from the edges of amorphous Al₂O₃, eV": {"over_valence": 1.09, "under_conduction": 4.35}, "at the fixed atoms of charge 0": {"vertical_level_eV": 2.86, "relaxation_energy_eV": 1.68}, "at the fixed atoms of charge −1": {"vertical_level_eV": 0.24, "relaxation_energy_eV": 0.94}, "eV in a cell of twice the area": 1.18}}], "U = E(q+1) + E(q−1) − 2E(q), in eV, by q": {"+4": {"HSE06": 0.45, "HISS": 0.73, "TASK": -0.79, "r²SCAN": 0.22}, "+3": {"HSE06": -0.75, "HISS": -1.02, "TASK": 0.6, "r²SCAN": -0.48}, "+2": {"HSE06": 0.8, "HISS": 1.05, "TASK": 0.11, "r²SCAN": 0.79}, "+1": {"HSE06": 0.45, "HISS": 0.17, "TASK": 0.64, "r²SCAN": 0.28}, "0": {"HSE06": -1.3, "HISS": -1.26, "TASK": -1.02, "r²SCAN": -0.94}}, "charge_states": [{"charge": "+5", "formation_energy_eV": {"HSE06": -4.27, "HISS": -6.54, "r²SCAN": 0.4}, "in_HSE06": {"net_spin_moment_mu_B": 0, "atoms": [{"atom": "N271", "bonds_angstrom": {"O243": 1.213, "O121": 1.235, "In34": 2.251}, "bond_angles_degrees": [116.4, 117.5, 126.2], "iao_charge": 0.38}, {"atom": "Ga5", "bonds_angstrom": {"O257": 1.901, "O135": 1.955, "O89": 1.961, "O118": 1.998, "O96": 2.035}, "iao_charge": 1.12, "iao_charge_in_the_clean_stack": 1.09}, {"atom": "O121", "bonds_angstrom": {"N271": 1.235, "Zn48": 1.992}, "bond_angles_degrees": [123.9], "iao_charge": -0.45, "iao_charge_in_the_clean_stack": -1.01}, {"atom": "Ga13", "bonds_angstrom": {"O258": 1.832, "O245": 1.861, "O129": 1.865, "O85": 1.893}, "bond_angles_degrees": [94.9, 94.9, 101.0, 104.2, 121.5, 134.7], "iao_charge": 1.02, "iao_charge_in_the_clean_stack": 1.02}, {"atom": "O95", "bonds_angstrom": {"Ga17": 1.825, "Zn60": 2.01, "In23": 2.209}, "bond_angles_degrees": [92.8, 130.5, 132.3], "iao_charge": -0.94, "iao_charge_in_the_clean_stack": -0.9}, {"atom": "Ga17", "bonds_angstrom": {"O95": 1.825, "O64": 1.868, "O131": 1.873, "O75": 1.911}, "bond_angles_degrees": [92.1, 104.9, 111.3, 113.4, 114.8, 117.4], "iao_charge": 1.07, "iao_charge_in_the_clean_stack": 1.06}, {"atom": "O243", "bonds_angstrom": {"N271": 1.213, "Zn58": 2.255}, "bond_angles_degrees": [142.6], "iao_charge": -0.35, "iao_charge_in_the_clean_stack": -1.01}, {"atom": "In22", "bonds_angstrom": {"O231": 2.064, "O203": 2.097, "O65": 2.134, "O64": 2.179, "O77": 2.357}, "iao_charge": 1.24, "iao_charge_in_the_clean_stack": 1.23}], "new_bonds_angstrom": {"Ga4–O247": 2.06, "Ga5–O118": 2.0, "Ga16–O88": 1.89, "Ga17–O75": 1.91, "Ga19–O116": 1.94, "In21–O72": 2.39, "In26–O87": 2.29, "In27–O120": 2.19, "In27–O252": 2.19, "In33–O242": 2.33, "In34–N271": 2.25, "In39–O117": 2.24, "Zn56–O224": 2.15, "Zn58–O116": 2.04, "Zn58–O198": 2.09, "Zn58–O257": 1.94, "Zn60–O126": 2.15, "O121–N271": 1.24, "O124–Al155": 1.81, "Al162–O239": 2.02, "Al170–O222": 1.78, "Al187–O249": 1.84, "O243–N271": 1.21}, "broken_bonds_angstrom": {"Ga5–O121": 2.89, "Ga13–O95": 2.77, "Ga17–O243": 3.3, "In22–O131": 3.03, "In26–O76": 3.14, "In26–O214": 2.75, "In27–O116": 3.35, "In27–O198": 2.91, "In28–O94": 3.21, "In32–O109": 2.83, "In33–O243": 4.54, "In34–O121": 3.14, "In35–O65": 3.07, "In37–O242": 2.63, "In39–O72": 3.12, "Zn50–O243": 4.03, "Zn55–O116": 2.49, "Zn56–O75": 3.29, "Zn57–O127": 2.49, "Zn58–O121": 4.03, "Zn60–O68": 2.99, "O88–Al155": 3.32, "O97–Al187": 2.91, "O120–Al155": 2.34, "O124–Al190": 2.53, "Al159–O249": 2.38, "Al165–O222": 3.0, "Al170–O252": 2.78}, "largest_move_of_a_host_atom_angstrom": {"within 5 Å": 2.38, "beyond": 1.08}, "localised_orbitals": [{"eV": 2.83, "spin": "both", "filling": 0.0, "share_on_the_near_atoms": 0.94, "largest_shares": {"N271": 0.43, "O243": 0.23, "O121": 0.2}}], "included_correction_for_periodic_images_eV": 2.33, "near_atoms_angstrom": {"Ga19": [0.87, -0.53, -1.22], "O116": [-1.06, -0.58, -1.27], "O243": [0.47, 1.78, -0.43], "O131": [2.07, -0.14, 0.16], "O95": [-0.38, -0.45, 2.06], "Ga17": [1.44, -0.33, 1.91], "Zn58": [-1.63, 1.38, -1.16], "Ga16": [-2.47, -1.3, -0.3], "N271": [1.4, 2.55, -0.54], "O65": [1.42, -2.32, -1.33], "O96": [0.95, 0.27, -2.87], "O227": [-2.01, 2.2, 0.56], "In23": [-1.95, 1.08, 2.33], "O232": [-3.31, 0.0, 0.66], "O126": [-1.95, -2.64, 0.83], "O121": [2.31, 2.23, -1.31], "O64": [2.24, -2.01, 2.09], "Zn60": [-1.54, -1.91, 2.81], "O257": [-1.18, 2.32, -2.81], "O75": [2.31, 1.04, 2.9], "In22": [2.61, -3.12, 0.26], "Ga5": [0.54, 2.13, -3.59], "O258": [-0.7, 1.48, 3.95], "In34": [1.33, 4.4, 0.73], "O231": [1.18, -4.56, 0.64], "Ga13": [-0.34, -0.1, 4.81], "O245": [1.32, -0.92, 4.68], "O118": [-0.39, 0.99, -4.95], "Zn48": [4.19, 2.86, -1.13], "O135": [0.95, 3.99, -3.19], "O89": [2.19, 1.61, -4.51], "O77": [4.16, -3.18, -1.51], "O129": [-1.28, -1.69, 5.06], "O203": [4.0, -4.09, 1.49], "O85": [-0.24, 0.67, 6.53]}}}, {"charge": "+4", "formation_energy_eV": {"HSE06": -2.74, "HISS": -4.61, "r²SCAN": 1.02}, "in_HSE06": {"net_spin_moment_mu_B": 1, "atoms": [{"atom": "N271", "bonds_angstrom": {"O243": 1.278, "O121": 1.381, "Ga19": 2.205}, "bond_angles_degrees": [108.9, 113.1, 123.1], "iao_charge": 0.07}, {"atom": "O243", "bonds_angstrom": {"N271": 1.278, "In34": 2.303}, "bond_angles_degrees": [97.3], "iao_charge": -0.41, "iao_charge_in_the_clean_stack": -1.01}, {"atom": "Ga13", "bonds_angstrom": {"O258": 1.835, "O129": 1.855, "O245": 1.866, "O85": 1.877}, "bond_angles_degrees": [94.4, 98.1, 101.5, 104.7, 115.8, 138.2], "iao_charge": 1.04, "iao_charge_in_the_clean_stack": 1.02}, {"atom": "O95", "bonds_angstrom": {"Ga17": 1.834, "Zn60": 1.977, "In23": 2.152}, "bond_angles_degrees": [90.3, 125.8, 133.5], "iao_charge": -0.96, "iao_charge_in_the_clean_stack": -0.9}, {"atom": "Ga17", "bonds_angstrom": {"O95": 1.834, "O131": 1.862, "O75": 1.89, "O64": 1.912}, "bond_angles_degrees": [88.1, 104.3, 109.7, 111.0, 113.2, 124.2], "iao_charge": 1.06, "iao_charge_in_the_clean_stack": 1.06}, {"atom": "In22", "bonds_angstrom": {"O231": 2.081, "O203": 2.1, "O65": 2.122, "O64": 2.219, "O77": 2.299}, "iao_charge": 1.24, "iao_charge_in_the_clean_stack": 1.23}, {"atom": "O131", "bonds_angstrom": {"Ga17": 1.862, "Ga19": 1.899, "Zn45": 1.922}, "bond_angles_degrees": [111.7, 123.4, 124.1], "iao_charge": -0.93, "iao_charge_in_the_clean_stack": -0.95}, {"atom": "In23", "bonds_angstrom": {"O227": 2.074, "O258": 2.085, "O95": 2.152, "O140": 2.155, "O232": 2.353}, "iao_charge": 1.19, "iao_charge_in_the_clean_stack": 1.16}], "new_bonds_angstrom": {"Ga4–O247": 2.02, "Ga16–O88": 1.87, "Ga17–O75": 1.89, "Ga19–O116": 1.96, "Ga19–N271": 2.21, "In26–O87": 2.31, "In27–O252": 2.13, "In27–O269": 2.4, "In33–O127": 2.25, "In33–O242": 2.17, "In34–O243": 2.3, "In37–O64": 2.42, "Zn48–O67": 1.95, "Zn56–O224": 2.14, "Zn58–O116": 2.12, "Zn58–O198": 2.08, "Zn58–O257": 1.96, "Zn60–O126": 2.11, "O121–N271": 1.38, "O124–Al155": 1.93, "Al162–O239": 1.96, "Al170–O222": 1.77, "Al187–O249": 1.85, "O243–N271": 1.28}, "broken_bonds_angstrom": {"Ga13–O95": 3.09, "Ga17–O243": 2.65, "In22–O131": 2.81, "In23–O127": 2.82, "In27–O116": 3.63, "In27–O198": 3.11, "In32–O109": 2.76, "In33–O67": 3.01, "In33–O243": 4.17, "In35–O65": 2.95, "In37–O242": 2.87, "Zn48–O121": 2.49, "Zn50–O243": 2.82, "Zn54–O237": 2.82, "Zn55–O116": 2.36, "Zn56–O75": 3.3, "Zn57–O127": 2.88, "Zn58–O121": 3.21, "Zn58–O243": 3.12, "Zn60–O68": 3.15, "Zn60–O129": 2.66, "O88–Al155": 3.22, "O97–Al187": 2.94, "Al159–O249": 2.3, "Al162–O269": 2.9, "Al165–O222": 2.9, "Al170–O252": 2.92}, "largest_move_of_a_host_atom_angstrom": {"within 5 Å": 2.5, "beyond": 1.08}, "hirshfeld_spins": {"N271": 0.48, "O243": 0.26, "O121": 0.11}, "hyperfine_couplings_MHz": [{"atom": "O243", "isotope": "O-17", "isotropic": -25.3, "principal_values": [-117.1, 19.2, 22.1]}, {"atom": "N271", "isotope": "N-14", "isotropic": 35.2, "principal_values": [0.6, 1.9, 103.1]}, {"atom": "O121", "isotope": "O-17", "isotropic": -10.5, "principal_values": [-48.2, 7.2, 9.6]}, {"atom": "Ga19", "isotope": "Ga-69", "isotropic": 27.3, "principal_values": [21.1, 21.8, 38.9]}], "localised_orbitals": [{"eV": 0.67, "spin": "up", "filling": 1.0, "share_on_the_near_atoms": 0.94, "largest_shares": {"N271": 0.4, "O243": 0.25, "O121": 0.15}}, {"eV": 3.72, "spin": "down", "filling": 0.0, "share_on_the_near_atoms": 0.54, "largest_shares": {"N271": 0.22, "O243": 0.11, "O121": 0.05}}], "included_correction_for_periodic_images_eV": 1.47, "near_atoms_angstrom": {"Ga19": [0.81, -0.54, -1.2], "N271": [0.62, 1.54, -0.51], "O116": [-1.13, -0.63, -1.41], "O95": [-0.19, -0.61, 1.82], "O243": [0.68, 1.87, 0.73], "O131": [2.24, -0.4, 0.04], "Ga17": [1.62, -0.36, 1.79], "Zn58": [-1.67, 1.41, -1.26], "Ga16": [-2.48, -1.31, -0.37], "In23": [-1.67, 0.92, 2.15], "O96": [1.02, 0.26, -2.83], "O227": [-2.05, 2.19, 0.55], "O65": [1.25, -2.38, -1.43], "O121": [1.37, 2.43, -1.25], "O232": [-3.26, -0.03, 0.7], "O126": [-1.93, -2.66, 0.76], "Zn60": [-1.37, -1.95, 2.66], "O64": [2.34, -2.12, 2.02], "O75": [2.54, 0.89, 2.88], "In22": [2.5, -3.19, 0.08], "O258": [-0.48, 1.33, 3.81], "Zn45": [4.06, -0.01, -0.45], "In34": [1.06, 4.12, 0.41], "O140": [-2.75, -0.52, 3.32], "O231": [1.15, -4.71, 0.51], "Ga13": [-0.23, -0.14, 4.87], "O245": [1.44, -0.97, 4.74], "O77": [4.14, -3.1, -1.53], "O129": [-1.12, -1.71, 5.3], "O203": [3.96, -4.23, 1.18], "O85": [-0.19, 0.73, 6.53]}}, "higher_forms_without_the_electronic_search": {"HSE06": [{"eV_higher": 0.04, "net_spin_moment_mu_B": 1, "new_bonds_angstrom": {"Ga4–O247": 2.11, "Ga16–O88": 1.87, "Ga17–O75": 1.91, "Ga19–O116": 1.97, "Ga19–O243": 2.17, "In26–O87": 2.29, "In27–O252": 2.17, "In33–O127": 2.29, "In34–N271": 2.21, "In39–O117": 2.29, "Zn56–O224": 2.17, "Zn58–O116": 2.2, "Zn58–O198": 2.12, "Zn58–O257": 1.98, "Zn60–O126": 2.12, "O121–N271": 1.35, "O124–Al155": 1.89, "Al162–O239": 2.03, "Al170–O222": 1.79, "Al187–O249": 1.86, "O243–N271": 1.29}, "broken_bonds_angstrom": {"Ga13–O95": 2.87, "Ga17–O243": 3.03, "In22–O131": 2.78, "In23–O127": 3.0, "In27–O116": 3.25, "In32–O109": 2.68, "In33–O243": 4.5, "In34–O121": 2.94, "In35–O65": 2.85, "In39–O72": 3.11, "Zn50–O243": 4.01, "Zn56–O75": 3.24, "Zn58–O121": 3.7, "Zn60–O68": 2.95, "O88–Al155": 3.2, "O97–Al187": 2.81, "O124–Al190": 2.39, "Al159–O249": 2.31, "Al165–O222": 2.91, "Al170–O252": 2.65}}], "r²SCAN": [{"eV_higher": 0.12, "net_spin_moment_mu_B": 1, "new_bonds_angstrom": {"Ga4–O247": 2.02, "Ga16–O88": 1.88, "Ga17–O75": 1.91, "Ga19–O116": 1.95, "Ga19–N271": 2.27, "In26–O87": 2.3, "In27–O252": 2.17, "In33–O127": 2.34, "In33–O242": 2.23, "In34–O243": 2.38, "In37–O64": 2.44, "In39–O117": 2.28, "Zn48–O67": 2.02, "Zn56–O224": 2.12, "Zn58–O116": 2.11, "Zn58–O198": 2.19, "Zn58–O257": 1.96, "Zn58–N271": 2.28, "Zn60–O126": 2.13, "O121–N271": 1.43, "O124–Al155": 1.89, "Al162–O239": 2.01, "Al170–O222": 1.8, "Al187–O249": 1.86, "O243–N271": 1.28}, "broken_bonds_angstrom": {"Ga13–O95": 2.95, "Ga17–O243": 2.51, "In22–O131": 2.71, "In23–O127": 2.66, "In27–O116": 3.26, "In33–O67": 2.68, "In33–O243": 3.92, "In35–O65": 2.88, "In37–O242": 2.65, "In39–O72": 2.97, "Zn48–O121": 2.38, "Zn50–O243": 2.73, "Zn54–O237": 2.44, "Zn55–O116": 2.44, "Zn56–O75": 3.2, "Zn57–O127": 2.76, "Zn58–O121": 3.15, "Zn58–O243": 3.01, "Zn60–O68": 3.04, "Zn60–O129": 2.54, "O88–Al155": 3.18, "O97–Al187": 2.88, "O124–Al190": 2.41, "Al159–O249": 2.32, "Al165–O222": 2.88, "Al170–O252": 2.72}}]}}, {"charge": "+3", "formation_energy_eV": {"HSE06": -0.76, "HISS": -1.97, "r²SCAN": 1.86}, "in_HSE06": {"net_spin_moment_mu_B": 2, "atoms": [{"atom": "N271", "bonds_angstrom": {"O243": 1.22, "Zn58": 2.028, "Ga19": 2.14}, "bond_angles_degrees": [111.0, 121.7, 126.3], "iao_charge": -0.24}, {"atom": "O243", "bonds_angstrom": {"N271": 1.22}, "iao_charge": -0.21, "iao_charge_in_the_clean_stack": -1.01}, {"atom": "Ga17", "bonds_angstrom": {"O64": 1.863, "O131": 1.866, "O95": 1.869, "O75": 1.919}, "bond_angles_degrees": [90.3, 105.3, 108.5, 113.8, 114.1, 122.6], "iao_charge": 1.06, "iao_charge_in_the_clean_stack": 1.06}, {"atom": "In22", "bonds_angstrom": {"O231": 2.072, "O203": 2.108, "O65": 2.159, "O64": 2.202, "O77": 2.27}, "iao_charge": 1.24, "iao_charge_in_the_clean_stack": 1.23}, {"atom": "O131", "bonds_angstrom": {"Ga17": 1.866, "Ga19": 1.916, "Zn45": 1.931}, "bond_angles_degrees": [115.4, 118.5, 126.1], "iao_charge": -0.92, "iao_charge_in_the_clean_stack": -0.95}, {"atom": "In23", "bonds_angstrom": {"O227": 2.071, "O258": 2.093, "O140": 2.106, "O95": 2.196, "O232": 2.327}, "iao_charge": 1.17, "iao_charge_in_the_clean_stack": 1.16}, {"atom": "O127", "bonds_angstrom": {"Ga4": 1.932, "Zn54": 1.965, "Zn57": 2.184, "In33": 2.248}, "bond_angles_degrees": [85.6, 92.4, 98.3, 100.9, 115.6, 153.9], "iao_charge": -1.02, "iao_charge_in_the_clean_stack": -1.05}, {"atom": "In27", "bonds_angstrom": {"O118": 2.042, "O69": 2.055, "O252": 2.189, "O257": 2.216}, "bond_angles_degrees": [81.9, 83.8, 95.5, 118.3, 128.1, 153.8], "iao_charge": 1.25, "iao_charge_in_the_clean_stack": 1.25}], "new_bonds_angstrom": {"Ga4–O247": 2.04, "Ga16–O88": 1.87, "Ga17–O75": 1.92, "Ga19–O116": 1.96, "Ga19–N271": 2.14, "In26–O87": 2.27, "In27–O252": 2.19, "In33–O127": 2.25, "In39–O117": 2.35, "Zn56–O224": 2.15, "Zn58–O198": 2.04, "Zn58–O257": 1.94, "Zn58–N271": 2.03, "Zn60–O126": 2.14, "O124–Al155": 1.93, "Al162–O239": 2.04, "Al170–O222": 1.8, "Al187–O249": 1.86, "O243–N271": 1.22}, "broken_bonds_angstrom": {"Ga17–O243": 2.52, "In22–O131": 2.87, "In23–O127": 3.01, "In27–O116": 3.2, "In33–O243": 3.87, "In35–O65": 2.84, "In39–O72": 3.09, "Zn50–O243": 2.79, "Zn56–O75": 3.19, "Zn58–O121": 3.75, "Zn58–O243": 2.86, "Zn60–O68": 2.85, "O88–Al155": 3.2, "O97–Al187": 2.79, "O124–Al190": 2.32, "Al165–O222": 2.88, "Al170–O252": 2.71}, "largest_move_of_a_host_atom_angstrom": {"within 5 Å": 2.31, "beyond": 0.91}, "hirshfeld_spins": {"N271": 0.95, "O243": 0.65}, "hyperfine_couplings_MHz": [{"atom": "O243", "isotope": "O-17", "isotropic": -29.5, "principal_values": [-64.7, -55.8, 31.9]}, {"atom": "Ga19", "isotope": "Ga-69", "isotropic": 29.1, "principal_values": [20.3, 20.6, 46.4]}, {"atom": "N271", "isotope": "N-14", "isotropic": 17.2, "principal_values": [-13.1, 25.9, 39.0]}, {"atom": "Zn58", "isotope": "Zn-67", "isotropic": 25.9, "principal_values": [21.2, 23.5, 32.9]}], "localised_orbitals": [{"eV": -0.15, "spin": "up", "filling": 1.0, "share_on_the_near_atoms": 0.89, "largest_shares": {"N271": 0.34, "O243": 0.24, "Zn58": 0.07, "O227": 0.06}}, {"eV": 0.0, "spin": "up", "filling": 1.0, "share_on_the_near_atoms": 0.95, "largest_shares": {"N271": 0.5, "O243": 0.34}}, {"eV": 2.92, "spin": "down", "filling": 0.0, "share_on_the_near_atoms": 0.93, "largest_shares": {"N271": 0.34, "O243": 0.28, "Zn58": 0.09, "Ga19": 0.07}}, {"eV": 3.99, "spin": "down", "filling": 0.0, "share_on_the_near_atoms": 0.88, "largest_shares": {"N271": 0.46, "O243": 0.25}}], "included_correction_for_periodic_images_eV": 0.86, "near_atoms_angstrom": {"N271": [-0.02, 1.05, -0.08], "Ga19": [0.81, -0.59, -1.17], "O243": [0.5, 1.64, 0.85], "O116": [-1.08, -0.87, -1.62], "O131": [2.18, -0.32, 0.14], "O95": [-0.2, -0.54, 2.38], "Ga17": [1.6, -0.36, 1.92], "Zn58": [-1.67, 1.78, -1.01], "Ga16": [-2.41, -1.26, -0.41], "O96": [1.14, 0.38, -2.68], "In23": [-1.73, 1.02, 2.25], "O65": [1.35, -2.4, -1.3], "O232": [-3.09, 0.1, 0.6], "O126": [-1.82, -2.57, 0.75], "O227": [-2.22, 2.43, 0.81], "O121": [1.92, 2.84, -1.2], "O257": [-0.95, 2.43, -2.69], "O64": [2.34, -2.06, 2.13], "O75": [2.51, 1.02, 2.89], "Zn45": [3.99, 0.0, -0.46], "In22": [2.65, -3.15, 0.25], "O258": [-0.61, 1.54, 3.93], "O140": [-2.97, -0.32, 3.29], "Ga4": [-4.13, 1.97, 0.25], "In27": [-2.26, 1.08, -3.86], "Zn57": [-4.47, -0.24, 1.94], "O231": [1.31, -4.72, 0.48], "O118": [-0.54, 0.67, -4.88], "In33": [4.17, 2.14, 2.01], "O77": [4.18, -3.09, -1.43], "O127": [-4.6, 1.93, 2.12], "O252": [-3.97, -0.26, -4.13], "O203": [4.13, -4.0, 1.49], "O69": [-3.68, 2.51, -4.29], "Zn54": [-4.41, 3.64, 3.08]}}, "higher_forms_without_the_electronic_search": {"HSE06": [{"eV_higher": 0.07, "net_spin_moment_mu_B": 2, "new_bonds_angstrom": {"Ga4–O247": 2.07, "Ga16–O88": 1.87, "Ga17–O75": 1.92, "Ga19–O116": 1.94, "Ga19–N271": 2.15, "In26–O87": 2.29, "In27–O252": 2.2, "In33–O127": 2.23, "In39–O117": 2.35, "Zn56–O224": 2.15, "Zn58–O198": 2.24, "Zn58–O256": 2.2, "Zn58–O257": 1.93, "Zn58–N271": 2.06, "Zn60–O126": 2.17, "O124–Al155": 1.94, "Al162–O239": 2.03, "Al170–O222": 1.8, "Al187–O249": 1.86, "O243–N271": 1.22}, "broken_bonds_angstrom": {"Ga17–O243": 2.49, "In22–O131": 2.92, "In23–O127": 3.02, "In27–O116": 3.15, "In33–O243": 3.88, "In35–O256": 2.86, "In39–O72": 3.09, "Zn50–O243": 2.81, "Zn56–O75": 3.2, "Zn58–O121": 3.49, "Zn58–O243": 2.77, "Zn60–O68": 2.8, "O88–Al155": 3.18, "O97–Al187": 2.79, "O124–Al190": 2.33, "Al165–O222": 2.88, "Al170–O252": 2.72}}], "r²SCAN": [{"eV_higher": 0.04, "net_spin_moment_mu_B": 2, "new_bonds_angstrom": {"Ga4–O247": 2.09, "Ga16–O88": 1.88, "Ga17–O75": 1.92, "Ga19–O116": 1.99, "Ga19–N271": 2.12, "In26–O87": 2.3, "In33–O127": 2.25, "In39–O117": 2.32, "Zn56–O224": 2.14, "Zn58–O256": 2.11, "Zn58–O257": 1.9, "Zn58–N271": 2.02, "Zn60–O126": 2.23, "O124–Al155": 1.91, "Al170–O222": 2.0, "Al187–O249": 1.89, "O243–N271": 1.24}, "broken_bonds_angstrom": {"Ga17–O243": 2.39, "In22–O131": 2.77, "In23–O127": 2.96, "In26–O76": 2.66, "In27–O116": 2.82, "In33–O243": 3.82, "In35–O256": 2.74, "In39–O72": 3.13, "Zn50–O243": 2.76, "Zn56–O75": 3.19, "Zn58–O121": 3.29, "Zn58–O243": 2.7, "Zn60–O68": 2.72, "O88–Al155": 3.16, "O97–Al187": 2.56, "O124–Al190": 2.37, "Al165–O222": 2.76}}, {"eV_higher": 0.07, "net_spin_moment_mu_B": 0, "new_bonds_angstrom": {"Ga16–O88": 1.9, "Ga17–O263": 1.99, "Ga19–O116": 1.97, "Ga19–N271": 2.01, "Ga20–O67": 2.08, "In21–O72": 2.26, "In26–O87": 2.33, "In33–O127": 2.22, "In35–O131": 2.15, "In39–O117": 2.2, "Zn45–O65": 1.93, "Zn46–O77": 2.1, "Zn46–O128": 2.13, "Zn49–O126": 2.08, "Zn52–O265": 2.13, "Zn58–O256": 2.01, "Zn58–O257": 1.98, "Zn58–N271": 2.0, "Al170–O222": 2.08, "Al187–O249": 1.88, "O243–N271": 1.22}, "broken_bonds_angstrom": {"Ga17–O243": 2.8, "In22–O131": 3.21, "In23–O127": 3.05, "In25–O117": 2.64, "In33–O243": 3.93, "In35–O65": 3.82, "In39–O72": 3.11, "Zn45–O100": 2.9, "Zn45–O131": 4.17, "Zn46–O136": 2.86, "Zn50–O243": 2.99, "Zn58–O121": 2.45, "Zn58–O243": 2.85, "Zn60–O263": 3.06, "O88–Al155": 2.69, "O97–Al187": 2.56, "Al165–O222": 2.78}}, {"eV_higher": 0.27, "net_spin_moment_mu_B": 0, "new_bonds_angstrom": {"Ga4–O247": 2.17, "Ga16–O88": 1.88, "Ga17–O75": 1.93, "Ga19–O116": 2.08, "Ga19–N271": 2.04, "In26–O87": 2.31, "In33–O127": 2.27, "In39–O117": 2.3, "Zn56–O224": 2.14, "Zn58–O256": 2.06, "Zn58–O257": 1.93, "Zn58–N271": 1.97, "O124–Al155": 1.91, "Al170–O222": 2.05, "Al187–O249": 1.89, "O243–N271": 1.23}, "broken_bonds_angstrom": {"In23–O127": 2.88, "In27–O116": 2.64, "In33–O243": 3.96, "In35–O256": 2.63, "In39–O72": 3.16, "Zn50–O243": 2.81, "Zn56–O75": 3.19, "Zn58–O121": 2.96, "Zn58–O243": 2.69, "Zn60–O68": 2.63, "O88–Al155": 3.18, "O97–Al187": 2.56, "O124–Al190": 2.35, "Al165–O222": 2.75}}, {"eV_higher": 0.35, "net_spin_moment_mu_B": 0, "new_bonds_angstrom": {"Ga4–O247": 1.97, "Ga16–O88": 1.88, "Ga17–O75": 1.91, "Ga19–N271": 1.99, "In26–O87": 2.31, "In33–O242": 2.38, "Zn56–O224": 2.14, "Zn58–O198": 2.14, "Zn58–O257": 1.93, "Zn58–N271": 2.0, "O124–Al155": 1.93, "Al170–O222": 2.0, "Al187–O249": 1.88, "O243–N271": 1.22}, "broken_bonds_angstrom": {"In22–O131": 2.98, "In23–O95": 2.61, "In26–O76": 2.7, "In33–O243": 4.27, "In35–O65": 2.84, "In37–O242": 2.6, "Zn50–O243": 2.97, "Zn56–O75": 3.2, "Zn57–O127": 2.43, "Zn58–O121": 3.53, "Zn58–O243": 2.78, "Zn60–O68": 2.86, "O88–Al155": 3.15, "O97–Al187": 2.65, "O124–Al190": 2.29, "Al165–O222": 2.77}}, {"eV_higher": 0.63, "net_spin_moment_mu_B": 0, "new_bonds_angstrom": {"Ga4–O247": 2.08, "Ga16–O88": 1.87, "Ga17–O75": 1.92, "Ga19–O116": 1.99, "Ga19–O243": 2.02, "In26–O87": 2.3, "In27–O252": 2.22, "In33–O127": 2.31, "In34–N271": 2.2, "In39–O117": 2.34, "Zn56–O224": 2.16, "Zn58–O198": 2.23, "Zn58–O257": 1.95, "Zn60–O126": 2.13, "O121–N271": 1.5, "O124–Al155": 1.92, "Al162–O239": 2.07, "Al170–O222": 1.83, "Al187–O249": 1.86, "O243–N271": 1.41}, "broken_bonds_angstrom": {"Ga13–O95": 2.76, "Ga17–O243": 2.88, "In22–O131": 2.5, "In23–O127": 3.03, "In27–O116": 3.03, "In33–O243": 4.46, "In34–O121": 2.84, "In39–O72": 3.08, "Zn50–O243": 3.98, "Zn56–O75": 3.21, "Zn58–O121": 3.61, "Zn60–O68": 2.87, "O88–Al155": 3.17, "O97–Al187": 2.79, "O124–Al190": 2.36, "Al165–O222": 2.89, "Al170–O252": 2.51}}, {"eV_higher": 1.13, "net_spin_moment_mu_B": 0, "new_bonds_angstrom": {"Ga16–O88": 1.87, "Ga16–N271": 2.06, "Ga19–N271": 2.0, "In39–O117": 2.22, "Zn52–O265": 2.05, "Zn57–O247": 2.18, "O95–N271": 1.4, "O124–Al155": 2.06, "O126–N271": 1.49, "Al187–O249": 1.92}, "broken_bonds_angstrom": {"Ga13–O95": 3.45, "In25–O117": 2.58, "In39–O72": 3.05, "Zn52–O126": 3.22, "Zn57–O140": 2.84, "Zn60–O95": 2.97, "O88–Al155": 3.27, "O97–Al187": 2.46}}]}}, {"charge": "+2", "formation_energy_eV": {"HSE06": 0.47, "HISS": -0.34, "r²SCAN": 2.23}, "in_HSE06": {"net_spin_moment_mu_B": 1, "atoms": [{"atom": "N271", "bonds_angstrom": {"O243": 1.328, "Ga19": 1.932, "Zn58": 1.933}, "bond_angles_degrees": [117.8, 118.2, 121.1], "iao_charge": -0.45}, {"atom": "O243", "bonds_angstrom": {"N271": 1.328, "Ga17": 1.959, "In23": 2.427}, "bond_angles_degrees": [92.6, 107.3, 113.7], "iao_charge": -0.41, "iao_charge_in_the_clean_stack": -1.01}, {"atom": "In22", "bonds_angstrom": {"O231": 2.054, "O203": 2.101, "O64": 2.134, "O77": 2.187, "O65": 2.205}, "iao_charge": 1.23, "iao_charge_in_the_clean_stack": 1.23}, {"atom": "O131", "bonds_angstrom": {"Ga17": 1.826, "Ga19": 1.979, "In35": 2.132}, "bond_angles_degrees": [105.7, 116.9, 129.4], "iao_charge": -0.79, "iao_charge_in_the_clean_stack": -0.95}, {"atom": "In23", "bonds_angstrom": {"O258": 2.063, "O227": 2.101, "O140": 2.144, "O95": 2.164, "O232": 2.256, "O243": 2.427}, "iao_charge": 1.21, "iao_charge_in_the_clean_stack": 1.16}, {"atom": "O127", "bonds_angstrom": {"Ga4": 1.904, "Zn54": 2.029, "Zn57": 2.054, "In33": 2.209}, "bond_angles_degrees": [90.6, 92.9, 96.1, 113.0, 129.9, 139.6], "iao_charge": -1.02, "iao_charge_in_the_clean_stack": -1.05}, {"atom": "In25", "bonds_angstrom": {"O106": 2.121, "O225": 2.134, "O122": 2.186, "O229": 2.218}, "bond_angles_degrees": [78.3, 89.5, 91.9, 113.0, 119.3, 126.8], "iao_charge": 1.33, "iao_charge_in_the_clean_stack": 1.31}, {"atom": "O117", "bonds_angstrom": {"Ga8": 1.87, "In39": 2.254, "In31": 2.351}, "bond_angles_degrees": [85.2, 112.9, 124.7], "iao_charge": -0.82, "iao_charge_in_the_clean_stack": -0.82}], "new_bonds_angstrom": {"Ga16–O88": 1.91, "Ga19–O116": 1.99, "Ga19–N271": 1.93, "Ga20–O67": 2.11, "In21–O72": 2.27, "In23–O243": 2.43, "In26–O87": 2.36, "In33–O127": 2.21, "In35–O131": 2.13, "In39–O117": 2.25, "Zn45–O65": 1.92, "Zn46–O77": 2.11, "Zn46–O128": 2.11, "Zn49–O126": 2.12, "Zn52–O265": 2.15, "Zn58–O256": 2.0, "Zn58–O257": 2.01, "Zn58–N271": 1.93, "Al170–O222": 2.14, "Al187–O249": 1.89, "O243–N271": 1.33}, "broken_bonds_angstrom": {"In22–O131": 3.28, "In23–O127": 3.18, "In25–O117": 2.54, "In33–O243": 4.09, "In35–O65": 3.78, "In35–O256": 2.56, "In39–O72": 3.11, "Zn45–O100": 3.1, "Zn45–O131": 4.09, "Zn46–O136": 2.91, "Zn50–O243": 3.01, "Zn58–O121": 2.56, "Zn58–O243": 2.81, "Zn60–O263": 2.96, "O88–Al155": 2.71, "O89–Al143": 2.52, "O97–Al187": 2.5, "Al165–O222": 2.75}, "largest_move_of_a_host_atom_angstrom": {"within 5 Å": 2.94, "beyond": 0.9}, "hirshfeld_spins": {"N271": 0.61, "O243": 0.25}, "hyperfine_couplings_MHz": [{"atom": "O243", "isotope": "O-17", "isotropic": -33.8, "principal_values": [-125.6, 10.1, 14.0]}, {"atom": "N271", "isotope": "N-14", "isotropic": 39.2, "principal_values": [1.3, 3.8, 112.6]}, {"atom": "Ga19", "isotope": "Ga-69", "isotropic": -77.7, "principal_values": [-83.0, -80.1, -69.9]}, {"atom": "Zn58", "isotope": "Zn-67", "isotropic": -29.7, "principal_values": [-32.2, -30.7, -26.3]}], "localised_orbitals": [{"eV": -0.14, "spin": "up", "filling": 1.0, "share_on_the_near_atoms": 0.76, "largest_shares": {"N271": 0.28, "O243": 0.18, "Zn58": 0.08}}, {"eV": 0.08, "spin": "up", "filling": 1.0, "share_on_the_near_atoms": 0.89, "largest_shares": {"N271": 0.46, "O243": 0.28}}, {"eV": 0.12, "spin": "down", "filling": 1.0, "share_on_the_near_atoms": 0.88, "largest_shares": {"N271": 0.34, "O243": 0.21, "Zn58": 0.09}}, {"eV": 3.67, "spin": "down", "filling": 0.0, "share_on_the_near_atoms": 0.64, "largest_shares": {"N271": 0.35, "O243": 0.14}}], "included_correction_for_periodic_images_eV": 0.37, "near_atoms_angstrom": {"N271": [0.32, 0.92, -0.09], "O243": [0.47, 0.66, 1.21], "Ga19": [0.44, -0.55, -1.33], "O131": [-0.21, -1.83, 0.03], "Ga17": [0.48, -1.26, 1.62], "O116": [-1.4, -0.66, -2.09], "Zn58": [-0.55, 2.58, -0.58], "O65": [2.14, -1.46, -1.03], "Ga16": [-2.57, -1.15, -0.7], "O232": [-2.91, 0.12, 0.59], "In23": [-1.68, 1.0, 2.27], "O96": [1.1, 0.43, -2.77], "O95": [-0.84, -0.92, 2.8], "O227": [-1.96, 2.58, 0.91], "O64": [2.07, -1.98, 2.01], "O121": [1.91, 2.96, -1.22], "O126": [-2.59, -2.92, -0.14], "In35": [-0.6, -3.92, -0.16], "Ga4": [-3.59, 1.98, 0.11], "In22": [2.81, -3.06, 0.33], "O258": [-0.5, 1.48, 3.89], "O140": [-3.25, 0.01, 3.35], "O231": [1.38, -4.53, 0.15], "Zn57": [-4.58, -0.03, 1.82], "In33": [4.18, 2.22, 1.97], "O127": [-4.63, 2.02, 1.71], "O77": [4.19, -3.07, -1.37], "O203": [4.08, -3.84, 1.81], "Zn54": [-4.25, 3.64, 2.86], "In39": [4.82, -2.6, 6.54], "In31": [4.43, 0.19, 7.87], "Ga8": [-3.78, -1.58, 9.1], "O117": [5.45, -1.81, 8.56], "O106": [3.18, -0.63, 9.86], "In25": [4.65, -1.67, 10.96], "O225": [4.86, -3.78, 10.69], "O122": [3.16, -2.45, 12.36], "O229": [-5.17, -0.9, 12.68]}}, "higher_forms_without_the_electronic_search": {"HSE06": [{"eV_higher": 0.24, "net_spin_moment_mu_B": 1, "new_bonds_angstrom": {"Ga4–O247": 2.26, "Ga16–O88": 1.89, "Ga17–O75": 1.95, "Ga19–N271": 1.92, "In23–O243": 2.43, "In26–O87": 2.37, "In33–O127": 2.25, "In39–O117": 2.4, "Zn56–O224": 2.16, "Zn58–O256": 2.08, "Zn58–O257": 1.95, "Zn58–N271": 1.94, "O124–Al155": 2.02, "Al170–O222": 2.18, "Al187–O249": 1.91, "O243–N271": 1.33}, "broken_bonds_angstrom": {"In23–O127": 3.12, "In26–O76": 2.67, "In33–O243": 3.94, "In35–O256": 2.77, "In39–O72": 3.1, "Zn50–O243": 2.83, "Zn56–O75": 3.16, "Zn58–O121": 3.0, "Zn58–O243": 2.63, "O88–Al155": 3.2, "O97–Al187": 2.5, "Al165–O222": 2.7}}], "r²SCAN": [{"eV_higher": 0.15, "net_spin_moment_mu_B": 1, "new_bonds_angstrom": {"Ga4–O247": 2.2, "Ga16–O88": 1.89, "Ga17–O75": 1.96, "Ga19–N271": 1.92, "In23–O243": 2.42, "In26–O87": 2.35, "In33–O127": 2.24, "In39–O117": 2.36, "Zn56–O224": 2.14, "Zn58–O256": 2.09, "Zn58–O257": 1.95, "Zn58–N271": 1.94, "O124–Al155": 2.01, "Al170–O222": 2.14, "Al187–O249": 1.9, "O243–N271": 1.34}, "broken_bonds_angstrom": {"In23–O127": 3.09, "In26–O76": 2.68, "In33–O243": 3.95, "In35–O256": 2.72, "In39–O72": 3.1, "Zn50–O243": 2.78, "Zn56–O75": 3.16, "Zn58–O121": 3.02, "Zn58–O243": 2.64, "O88–Al155": 3.18, "O97–Al187": 2.53, "Al165–O222": 2.72}}, {"eV_higher": 0.2, "net_spin_moment_mu_B": 1, "new_bonds_angstrom": {"Ga4–O247": 2.09, "Ga16–O88": 1.89, "Ga17–O75": 1.95, "Ga19–N271": 1.92, "In23–O243": 2.36, "In26–O87": 2.32, "In33–O127": 2.26, "In39–O117": 2.38, "Zn56–O224": 2.14, "Zn58–O198": 2.28, "Zn58–O257": 1.93, "Zn58–N271": 1.95, "O124–Al155": 2.02, "Al170–O222": 2.05, "Al187–O249": 1.9, "O243–N271": 1.34}, "broken_bonds_angstrom": {"In23–O127": 3.09, "In33–O243": 4.05, "In39–O72": 3.07, "Zn50–O243": 2.87, "Zn56–O75": 3.16, "Zn58–O121": 3.54, "Zn58–O243": 2.76, "O88–Al155": 3.18, "O97–Al187": 2.57, "Al165–O222": 2.77}}, {"eV_higher": 0.6, "net_spin_moment_mu_B": 1, "new_bonds_angstrom": {"Ga4–O247": 2.02, "Ga16–N271": 2.06, "Ga17–O75": 1.93, "Ga19–N271": 1.95, "In23–O243": 2.24, "In33–O127": 2.21, "Zn46–O77": 2.23, "Zn56–O224": 2.15, "Zn58–O256": 2.06, "Zn58–O257": 1.93, "Zn58–N271": 2.11, "O243–N271": 1.34}, "broken_bonds_angstrom": {"In22–O131": 3.05, "In23–O127": 3.14, "In26–O76": 2.88, "In33–O243": 4.4, "In35–O256": 3.03, "Zn50–O243": 3.16, "Zn56–O75": 3.23, "Zn58–O121": 3.24, "Zn58–O243": 2.53, "Zn60–O68": 2.75}}, {"eV_higher": 1.08, "net_spin_moment_mu_B": 1, "new_bonds_angstrom": {"Ga16–O88": 1.96, "Ga16–N271": 2.1, "Ga19–N271": 1.95, "In39–O117": 2.3, "Zn57–O247": 2.17, "O95–N271": 1.36, "Al187–O249": 1.95}, "broken_bonds_angstrom": {"Ga13–O95": 3.57, "In39–O72": 3.07, "Zn57–O140": 2.92, "Zn60–O95": 3.16, "O88–Al155": 3.01, "O97–Al187": 2.45}}]}}, {"charge": "+1", "formation_energy_eV": {"HSE06": 2.49, "HISS": 2.35, "r²SCAN": 3.38}, "in_HSE06": {"net_spin_moment_mu_B": 0, "atoms": [{"atom": "N271", "bonds_angstrom": {"O243": 1.466, "Ga19": 1.909, "Ga16": 1.96, "Zn58": 1.963}, "bond_angles_degrees": [92.1, 102.5, 105.4, 107.7, 119.5, 130.3], "iao_charge": -0.68}, {"atom": "In22", "bonds_angstrom": {"O203": 2.087, "O231": 2.124, "O64": 2.16, "O77": 2.207, "O65": 2.211}, "iao_charge": 1.23, "iao_charge_in_the_clean_stack": 1.23}, {"atom": "O131", "bonds_angstrom": {"Ga19": 1.849, "Zn45": 1.895, "Ga17": 1.912}, "bond_angles_degrees": [106.9, 120.0, 132.4], "iao_charge": -0.94, "iao_charge_in_the_clean_stack": -0.95}, {"atom": "In23", "bonds_angstrom": {"O227": 2.073, "O258": 2.083, "O140": 2.148, "O243": 2.185, "O95": 2.259}, "iao_charge": 1.17, "iao_charge_in_the_clean_stack": 1.16}, {"atom": "O127", "bonds_angstrom": {"Zn54": 1.933, "Ga4": 2.02, "Zn57": 2.098, "In33": 2.195}, "bond_angles_degrees": [83.5, 93.7, 101.6, 103.4, 113.3, 154.1], "iao_charge": -1.05, "iao_charge_in_the_clean_stack": -1.05}, {"atom": "In26", "bonds_angstrom": {"O93": 2.092, "O80": 2.104, "O69": 2.127, "O198": 2.136, "O214": 2.296}, "iao_charge": 1.21, "iao_charge_in_the_clean_stack": 1.21}, {"atom": "O76", "bonds_angstrom": {"Ga20": 1.843, "Zn48": 2.059, "In28": 2.096}, "bond_angles_degrees": [112.1, 118.0, 129.9], "iao_charge": -0.91, "iao_charge_in_the_clean_stack": -0.89}, {"atom": "In31", "bonds_angstrom": {"O130": 2.018, "O70": 2.06, "O112": 2.108, "O117": 2.21, "O106": 2.399}, "iao_charge": 1.25, "iao_charge_in_the_clean_stack": 1.25}], "new_bonds_angstrom": {"Ga4–O247": 2.09, "Ga16–N271": 1.96, "Ga17–O75": 1.96, "Ga19–N271": 1.91, "In23–O243": 2.18, "In33–O127": 2.2, "Zn46–O77": 2.3, "Zn56–O224": 2.17, "Zn58–O256": 2.04, "Zn58–O257": 1.98, "Zn58–N271": 1.96, "O243–N271": 1.47}, "broken_bonds_angstrom": {"In22–O131": 2.82, "In23–O127": 3.29, "In26–O76": 2.73, "In31–O206": 2.66, "In33–O243": 4.23, "In35–O256": 3.04, "Zn50–O243": 3.02, "Zn56–O75": 3.21, "Zn57–O100": 2.48, "Zn58–O121": 3.0, "Zn58–O243": 2.49, "Zn60–O68": 2.67}, "largest_move_of_a_host_atom_angstrom": {"within 5 Å": 1.72, "beyond": 0.87}, "localised_orbitals": [{"eV": 0.53, "spin": "both", "filling": 1.0, "share_on_the_near_atoms": 0.93, "largest_shares": {"N271": 0.32, "O243": 0.31, "Zn58": 0.07, "O95": 0.06}}], "included_correction_for_periodic_images_eV": 0.07, "near_atoms_angstrom": {"N271": [-0.4, 0.53, -0.15], "Ga19": [0.98, -0.36, -1.12], "O243": [0.2, 1.12, 1.05], "Ga16": [-1.99, -0.61, -0.34], "O131": [2.32, -0.22, 0.16], "Ga17": [1.46, -0.17, 1.86], "Zn58": [-1.05, 2.27, -0.77], "O116": [-1.66, -0.64, -2.16], "O65": [1.13, -2.26, -1.25], "O126": [-1.78, -2.24, 0.56], "O95": [-0.18, -0.53, 2.87], "O96": [1.19, 0.42, -2.72], "In23": [-1.46, 1.29, 2.46], "O227": [-2.24, 2.46, 0.94], "O64": [2.07, -1.96, 2.02], "O232": [-3.56, 0.11, 0.26], "O121": [1.87, 2.83, -1.19], "In22": [2.6, -3.02, 0.22], "Zn45": [4.11, 0.09, -0.38], "O140": [-2.88, -0.13, 3.24], "O198": [-3.67, 1.73, -1.72], "Ga4": [-4.06, 2.06, 0.19], "O258": [-0.42, 1.72, 4.21], "Zn57": [-4.37, -0.03, 1.95], "O231": [1.25, -4.65, 0.34], "Zn48": [3.79, 3.08, -1.2], "In33": [4.17, 2.21, 2.0], "O77": [3.95, -3.11, -1.52], "O127": [-4.65, 2.05, 2.13], "O203": [4.0, -3.93, 1.47], "O93": [4.47, 2.52, -2.97], "O69": [-3.61, 2.33, -4.37], "In26": [-4.61, 3.33, -2.78], "O80": [-3.26, 4.94, -2.74], "Zn54": [-4.44, 3.76, 3.0], "O76": [4.7, 4.92, -1.35], "In28": [4.68, -4.69, -2.92], "Ga20": [-5.25, 5.29, 0.12], "O70": [3.56, -1.35, 6.7], "O214": [-5.37, 4.88, -4.29], "In31": [4.52, -0.07, 7.98], "O112": [3.51, 1.7, 8.53], "O130": [-4.72, 0.84, 8.39], "O106": [3.16, -0.65, 9.87], "O117": [-5.49, -1.77, 8.99]}}, "higher_forms_without_the_electronic_search": {"r²SCAN": [{"eV_higher": 0.26, "net_spin_moment_mu_B": 0, "new_bonds_angstrom": {"Ga4–O247": 1.96, "Ga6–O258": 2.16, "Ga16–N271": 1.96, "Ga17–O75": 1.98, "Ga17–N271": 2.0, "Ga19–N271": 1.92, "In23–O243": 2.27, "In24–O227": 2.36, "In33–O127": 2.2, "Zn54–O227": 2.01, "Zn56–O224": 2.08, "Zn58–O256": 1.96, "Zn58–O257": 1.91, "O243–N271": 1.5}, "broken_bonds_angstrom": {"Ga4–O227": 3.24, "Ga17–O243": 2.56, "In23–O127": 3.11, "In33–O243": 4.6, "In35–O256": 2.87, "Zn50–O243": 3.26, "Zn54–O237": 3.19, "Zn56–O75": 3.45, "Zn58–O227": 3.42}}, {"eV_higher": 0.31, "net_spin_moment_mu_B": 0, "new_bonds_angstrom": {"Ga16–O88": 1.99, "Ga19–O116": 1.96, "Ga19–N271": 1.93, "Ga20–O67": 2.08, "In23–O243": 2.28, "In26–O87": 2.4, "In33–O127": 2.23, "In35–O131": 2.12, "In39–O117": 2.28, "Zn45–O65": 2.17, "Zn45–N271": 2.1, "Zn46–O77": 2.05, "Zn46–O128": 2.06, "Zn49–O126": 2.04, "Zn52–O265": 2.12, "Zn56–O224": 2.3, "Zn58–O256": 2.08, "Zn58–O257": 2.03, "Zn58–N271": 1.94, "Al170–O222": 2.07, "Al187–O249": 1.93, "O243–N271": 1.48}, "broken_bonds_angstrom": {"In22–O131": 3.4, "In23–O127": 3.21, "In25–O117": 2.52, "In33–O243": 4.08, "In35–O65": 3.6, "In35–O256": 2.68, "In39–O72": 3.07, "Zn45–O100": 3.94, "Zn45–O131": 3.91, "Zn46–O114": 2.53, "Zn46–O136": 3.0, "Zn50–O243": 2.83, "Zn58–O121": 2.64, "Zn58–O243": 2.75, "Zn60–O263": 2.93, "O97–Al187": 2.45, "Al165–O222": 2.78}}, {"eV_higher": 0.48, "net_spin_moment_mu_B": 0, "new_bonds_angstrom": {"Ga16–N271": 1.92, "Ga19–N271": 1.9, "In39–O117": 2.36, "Zn58–N271": 2.01, "O95–N271": 1.51}, "broken_bonds_angstrom": {"Ga13–O95": 3.56, "In39–O72": 3.03, "Zn60–O95": 3.16}}, {"eV_higher": 0.55, "net_spin_moment_mu_B": 0, "new_bonds_angstrom": {"Ga4–O247": 2.04, "Ga16–N271": 1.93, "Ga17–O75": 2.07, "Ga17–N271": 2.04, "Ga19–N271": 1.89, "In23–O243": 2.23, "In26–O87": 2.43, "In33–O127": 2.27, "Zn56–O224": 2.13, "Zn58–O256": 2.09, "Zn58–O257": 1.94, "O243–N271": 1.5}, "broken_bonds_angstrom": {"Ga17–O243": 2.43, "In22–O131": 3.08, "In23–O127": 3.02, "In26–O76": 2.89, "In33–O243": 4.52, "In35–O65": 2.9, "Zn50–O243": 3.18, "Zn56–O75": 3.27, "Zn58–O121": 2.95, "Zn60–O68": 2.66}}, {"eV_higher": 0.65, "net_spin_moment_mu_B": 0, "new_bonds_angstrom": {"Ga4–O247": 2.03, "Ga16–N271": 1.96, "Ga17–O75": 1.97, "Ga19–O121": 2.01, "Ga19–N271": 1.88, "In23–O243": 2.19, "In33–O127": 2.2, "Zn56–O224": 2.14, "Zn58–O256": 2.03, "Zn58–O257": 2.01, "Zn58–N271": 1.98, "O243–N271": 1.51}, "broken_bonds_angstrom": {"Ga19–O65": 3.11, "In22–O131": 3.18, "In23–O127": 3.21, "In26–O76": 2.71, "In33–O243": 4.16, "In35–O256": 3.09, "Zn50–O243": 2.88, "Zn56–O75": 3.17, "Zn58–O121": 3.13, "Zn58–O243": 2.71, "Zn60–O68": 2.69}}, {"eV_higher": 1.12, "net_spin_moment_mu_B": 0, "new_bonds_angstrom": {"Ga16–O88": 1.91, "Ga17–N271": 1.92, "Ga19–N271": 1.91, "In26–O87": 2.45, "In39–O117": 2.4, "Zn56–O224": 2.29, "Zn58–O257": 1.94, "Zn58–N271": 1.91, "O124–Al155": 2.02, "Al170–O222": 2.19, "Al187–O249": 1.91, "O243–N271": 1.58}, "broken_bonds_angstrom": {"Ga17–O131": 2.75, "In33–O243": 3.09, "In39–O72": 3.05, "Zn50–O243": 2.58, "Zn58–O121": 2.89, "Zn58–O243": 2.84, "O88–Al155": 3.17, "O97–Al187": 2.54, "Al165–O222": 2.71}}, {"eV_higher": 1.57, "net_spin_moment_mu_B": 0, "new_bonds_angstrom": {"Ga16–N271": 1.9, "Ga17–N271": 1.91, "Ga19–N271": 1.87, "Zn58–N271": 1.96}}, {"eV_higher": 1.62, "net_spin_moment_mu_B": 0, "new_bonds_angstrom": {"Ga16–N271": 1.91, "Ga17–N271": 1.92, "Ga19–N271": 1.88, "Zn58–O257": 2.1, "Zn58–N271": 1.95}, "broken_bonds_angstrom": {"Zn58–O243": 2.95}}]}}, {"charge": "0", "formation_energy_eV": {"HSE06": 4.97, "HISS": 5.2, "r²SCAN": 4.81}, "in_HSE06": {"net_spin_moment_mu_B": 1, "atoms": [{"atom": "N271", "bonds_angstrom": {"Ga19": 1.867, "Ga17": 1.895, "Ga16": 1.9, "Zn58": 1.952}, "bond_angles_degrees": [99.2, 102.2, 104.9, 108.1, 119.0, 121.1], "iao_charge": -1.08}, {"atom": "O243", "bonds_angstrom": {"Ga17": 1.917, "In33": 2.276}, "bond_angles_degrees": [139.0], "iao_charge": -0.58, "iao_charge_in_the_clean_stack": -1.01}, {"atom": "Zn58", "bonds_angstrom": {"N271": 1.952, "O227": 1.954, "O257": 2.095, "O121": 2.131}, "bond_angles_degrees": [84.8, 100.0, 106.8, 113.3, 122.7, 131.1], "iao_charge": 1.51, "iao_charge_in_the_clean_stack": 1.53}], "new_bonds_angstrom": {"Ga16–N271": 1.9, "Ga17–N271": 1.89, "Ga19–N271": 1.87, "Zn58–O257": 2.1, "Zn58–N271": 1.95}, "broken_bonds_angstrom": {"Zn58–O243": 3.07}, "largest_move_of_a_host_atom_angstrom": {"within 5 Å": 0.81, "beyond": 0.11}, "hirshfeld_spins": {"O243": 0.7, "O75": 0.19}, "hyperfine_couplings_MHz": [{"atom": "O243", "isotope": "O-17", "isotropic": -50.3, "principal_values": [-283.5, 66.1, 66.5]}, {"atom": "O75", "isotope": "O-17", "isotropic": -51.8, "principal_values": [-121.4, -17.3, -16.8]}, {"atom": "Ga17", "isotope": "Ga-69", "isotropic": -104.5, "principal_values": [-106.0, -104.2, -103.5]}, {"atom": "N271", "isotope": "N-14", "isotropic": 6.6, "principal_values": [3.5, 3.6, 12.8]}], "localised_orbitals": [{"eV": 2.52, "spin": "down", "filling": 0.0, "share_on_the_near_atoms": 0.71, "largest_shares": {"O243": 0.61, "O75": 0.17}}], "included_correction_for_periodic_images_eV": 0.0, "near_atoms_angstrom": {"N271": [0.0, 0.0, 0.0], "Ga19": [1.22, -0.66, -1.25], "Ga17": [0.92, -0.44, 1.6], "Ga16": [-1.7, -0.74, -0.39], "Zn58": [-0.14, 1.88, -0.52], "O131": [2.66, -0.84, -0.1], "O243": [1.72, 1.28, 1.84], "O116": [-1.65, -0.6, -2.24], "O95": [-0.57, -0.49, 2.77], "O227": [-1.55, 2.46, 0.71], "O126": [-1.74, -2.47, 0.21], "O232": [-2.99, 0.21, 0.52], "O96": [1.32, 0.4, -2.72], "O65": [1.16, -2.51, -1.54], "In23": [-1.87, 1.24, 2.47], "O64": [1.79, -1.99, 2.0], "O121": [1.73, 2.76, -1.02], "O257": [-0.73, 2.48, -2.44], "In33": [3.79, 2.19, 2.1]}}, "change of HSE06's formation energy in a cell of twice the area, eV": 0.0, "higher_forms_without_the_electronic_search": {"r²SCAN": [{"eV_higher": 0.04, "net_spin_moment_mu_B": 1, "new_bonds_angstrom": {"Ga16–N271": 1.91, "Ga17–N271": 1.91, "Ga19–N271": 1.88, "Zn58–N271": 1.96}}, {"eV_higher": 0.49, "net_spin_moment_mu_B": 1, "new_bonds_angstrom": {"Ga16–O88": 1.95, "Ga17–N271": 1.91, "Ga19–N271": 1.85, "In39–O117": 2.35, "Zn58–N271": 1.95}, "broken_bonds_angstrom": {"In22–O65": 2.99, "In39–O72": 3.11, "O88–Al155": 2.88}}]}}, {"charge": "−1", "formation_energy_eV": {"HSE06": 6.15, "HISS": 6.79, "r²SCAN": 5.3}, "in_HSE06": {"net_spin_moment_mu_B": 0, "atoms": [{"atom": "N271", "bonds_angstrom": {"Ga19": 1.847, "Ga16": 1.865, "Ga17": 1.897, "Zn58": 1.957}, "bond_angles_degrees": [91.5, 101.9, 102.4, 109.3, 119.3, 128.5], "iao_charge": -1.1}, {"atom": "O82", "bonds_angstrom": {"Al172": 1.882, "Al153": 1.964, "Al171": 2.007, "Al176": 2.179}, "bond_angles_degrees": [86.3, 90.9, 92.1, 92.5, 94.6, 176.3], "iao_charge": -0.87, "iao_charge_in_the_clean_stack": -0.87}, {"atom": "Al149", "bonds_angstrom": {"O105": 1.733, "O204": 1.755, "O130": 1.769, "O134": 1.787}, "bond_angles_degrees": [90.3, 98.5, 108.5, 115.9, 117.5, 123.7], "iao_charge": 1.3, "iao_charge_in_the_clean_stack": 1.29}], "new_bonds_angstrom": {"Ga16–N271": 1.86, "Ga17–N271": 1.9, "Ga19–N271": 1.85, "Zn58–N271": 1.96, "O82–Al176": 2.18}, "broken_bonds_angstrom": {"O82–Al149": 2.55}, "largest_move_of_a_host_atom_angstrom": {"within 5 Å": 0.18, "beyond": 0.25}, "localised_orbitals": [{"eV": 0.6, "spin": "both", "filling": 1.0, "share_on_the_near_atoms": 0.72, "largest_shares": {"N271": 0.26, "O243": 0.19, "O75": 0.08, "Zn58": 0.07}}], "included_correction_for_periodic_images_eV": 0.09, "near_atoms_angstrom": {"N271": [-0.02, -0.12, 0.02], "Zn58": [0.32, 1.81, 0.07], "Ga19": [1.18, -0.68, -1.27], "Ga16": [-1.73, -0.73, -0.41], "Ga17": [0.96, -0.38, 1.63], "O243": [1.52, 1.44, 1.71], "O131": [2.66, -0.83, -0.17], "O116": [-1.7, -0.59, -2.26], "O95": [-0.54, -0.47, 2.81], "O227": [-1.45, 2.43, 0.74], "O96": [1.24, 0.41, -2.72], "O232": [-3.01, 0.22, 0.51], "O126": [-1.81, -2.47, 0.17], "O65": [1.15, -2.53, -1.57], "In23": [-1.86, 1.26, 2.52], "O64": [1.94, -1.86, 2.07], "O121": [1.71, 2.79, -1.01], "O130": [-4.71, 0.91, 8.31], "O105": [-4.04, 2.78, 9.8], "O204": [-3.62, -0.18, 10.49], "Al149": [-4.64, 1.18, 10.06], "Al176": [-3.52, 1.51, -11.0], "O134": [4.83, 1.05, 10.98], "Al153": [-2.16, 2.24, 12.26], "Al172": [-3.25, -0.28, 12.25], "O82": [-3.94, 1.45, 12.5], "Al171": [5.2, 0.76, 12.81]}}, "change of HSE06's formation energy in a cell of twice the area, eV": 0.01, "higher_forms_without_the_electronic_search": {"r²SCAN": [{"eV_higher": 0.48, "net_spin_moment_mu_B": 0, "new_bonds_angstrom": {"Ga16–N271": 1.92, "Ga17–N271": 1.91, "Ga19–N271": 1.87, "In36–O243": 2.2, "Zn58–O257": 2.06, "Zn58–N271": 1.94, "O82–Al176": 2.13}, "broken_bonds_angstrom": {"In36–O70": 3.11, "Zn50–O243": 3.47, "Zn58–O243": 4.14, "O82–Al149": 2.69}}]}}], "agreement_of_the_functionals": {"formation_energies_of_one_sign": "3 of 7"}, "run_times": ["r²SCAN relaxation in our DFT code (270 atoms): 71 s on 16 vCPUs (AMD EPYC).", "search of the defect's forms with the learned potential PET-MAD, 2 runs (270 atoms): 169 to 299 s each on 16 vCPUs (Intel Xeon).", "r²SCAN single point with a search for lower states in our DFT code (270 atoms): 135 s on 16 vCPUs (AMD EPYC).", "r²SCAN rough single points on the proposed forms in our DFT code, 4 runs (270 atoms): 45 to 166 s each on 16 vCPUs (AMD EPYC 9755, Intel Xeon 6975P-C).", "r²SCAN relaxation in our DFT code, 50 runs (270 atoms): 12 to 55 s each on one H100.", "relaxations with a learned potential, and not DFT, 13 runs (270 atoms): 8 to 20 s each on one shared H100.", "r²SCAN single point with a search for lower states in our DFT code, 8 runs (270 atoms): 13 to 47 s each on one H100.", "HSE06 relaxation in our DFT code (270 atoms): 19 s on one H200.", "HSE06 single point with a search for lower states in our DFT code (270 atoms): 35 s on one H200.", "HSE06 relaxation in our DFT code, 18 runs (270 to 540 atoms): 18 to 229 s each on one H100.", "HSE06 single point with a search for lower states in our DFT code, 13 runs (270 atoms): 38 to 514 s each on one H100.", "HISS single point with a search for lower states in our DFT code, 8 runs (270 atoms): 53 to 140 s each on one H100.", "TASK single point with a search for lower states in our DFT code, 7 runs (270 atoms): 14 to 32 s each on one H100.", "TASK single point with a search for lower states in our DFT code (270 atoms): 129 s on 16 vCPUs (AMD EPYC).", "HSE06 relaxation in our DFT code (540 atoms): 555 s on 60 vCPUs (Intel Xeon)."]}